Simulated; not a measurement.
{"formula": "NiRuZnAl", "space_group": "F-43m", "property": "plasma frequency and Fermi velocity", "method": {"name": "r²SCAN", "program": "The DFT code and BoltzTraP2 26.3.1", "known_error": "In our tests on 28 metals, its plasma frequencies missed the measured ones by 13% in the median and were mostly too high, most of all in the magnets Fe and FeSn, at 1.7 and 2.6 times the measured."}, "notes": ["BoltzTraP2 interpolated the bands from 145 irreducible k-points. The sums over the Fermi surface are at 300 K, without spin–orbit coupling. The plasma frequency is Drude's, unscreened. All electrons are taken to have one mean free path λ, which isn't calculated. Correlations that make electrons heavier are left out."], "values": {"plasma_frequency_eV": 5.55, "rms_fermi_velocity_1e5_m_per_s": 6.47, "resistivity_times_mean_free_path_1e-16_ohm_m2": 10.9}, "structure": {"cell": {"a": 5.848}, "sites": [["Ni", "4a", 0, 0, 0], ["Ru", "4b", 0.5, 0.5, 0.5], ["Zn", "4c", 0.25, 0.25, 0.25], ["Al", "4d", 0.75, 0.75, 0.75]], "relaxed_in": "r²SCAN", "starting_structure": "a calculated one from the Open Quantum Materials Database"}, "ground_state": {"method": "r²SCAN", "program": "dft", "energy_above_hull_meV_per_atom": 62, "magnetic_order": "none"}, "notes_on_the_results": {"notes": ["On their own k-mesh, these sums have 0.35 states per eV and atom at the Fermi level."]}, "run_times": {"this_property": ["r²SCAN single point with band energies, 3 runs (4 atoms, 1,024 k-points): from 8 s (bands at 145 k-points) to 29 s (bands at 320 k-points) on 4 vCPUs (Intel Xeon), summing to 51 s.", "BoltzTraP2, band interpolation and Boltzmann transport, 2 runs (4 atoms, 4 bands): 10 s (56 irreducible k-points) and 10 s (145 irreducible k-points) on 4 vCPUs (Intel Xeon).", "Together these used 4.7 vCPU-minutes."]}}